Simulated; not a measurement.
{"material": "A free film of tetragonal (P4₂/nmc) HfO2 with (101) faces, 5 layers of cations thick, at its crystal's own lattice, bare", "series": ["A free film of HfO2 with faces that come from the fluorite cube's {111}, 5 layers of cations thick, at its crystal's own lattice, bare. What changes is the phase and its face.", "A free film of HfO2, about 1.5 nm thick, at its crystal's own lattice, bare. What changes is the phase and its face.", "A free film of a compound in the phase tetragonal (P4₂/nmc) with (101) faces, 5 layers of cations thick, at its crystal's own lattice, bare. What changes is the compound.", "A free film of tetragonal (P4₂/nmc) HfO2 with (101) faces, at its crystal's own lattice, bare. What changes is the thickness.", "A free film of tetragonal (P4₂/nmc) HfO2 with (101) faces, 5 layers of cations thick, bare. What changes is the strain.", "A free film of tetragonal (P4₂/nmc) HfO2 with (101) faces, 5 layers of cations thick, at its crystal's own lattice, with both faces ended alike. What changes is the ending.", "A free film of tetragonal (P4₂/nmc) HfO2 with (101) faces, 5 layers of cations thick, at its crystal's own lattice, bare. What changes is the cell, in which a larger one allows more reconstructions."], "method": "Plane-wave PAW DFT in VASP 6.6.1, with static nuclei and a 600 eV cutoff, on a neutral periodic film of Hf20O40 with 14 Å of vacuum and a dipole correction. It was cut from the crystal's r²SCAN+rVV10 structure (indexed on a cell of 3.565, 3.565 and 5.157 Å at 90.0°, 90.0° and 90.0°), with a face of 7.131 × 7.212 Å at 60.4°. Energies are on a 1×2 k-mesh that is shifted off Γ. Levels are on a 2×2 one with Γ, which can miss a band's edge, and so are HSE06's energies, as differences from r²SCAN+rVV10's. One-shot HSE06 is HSE06's energy and levels on r²SCAN+rVV10's orbitals, without self-consistency. There is no vibrational energy, substrate or electrode. The learned potential PET-MAD, with an electrostatic term of ours, relaxed 260 arrangements of a face on 1 cut between the layers of cations, with the inside held, and then 10 whole films. It also relaxed 6 starts made from the forms that like films take at another thickness or strain, in a smaller cell or in a like compound. With steps from PET-MAD, r²SCAN+rVV10 relaxed 3 structures, and this is the lowest that keeps the phase. The others ended +0.00 and -0.52 eV from it. No larger cell was searched, and no other phase unless this film or a like one fell into it. Every atom was free, with no symmetry. The other functionals' values are single points on that structure and on its crystal's. By our own marks, a film keeps its phase if at most a twentieth of its middle layers' bonds break, as few are new, and as vectors they lie within 0.3 Å of the crystal's on average, and keep 40% of the differences between their lengths. A bond that moves by over 1.2 Å counts as broken.", "known_errors": ["r²SCAN+rVV10's bare surface energies, as means over Wulff shapes, against 17 measured on oxides, nearly all by calorimetry on powders: 28% off on average (our mark is 25%), and 7 are too large in size; the changes between them are 79% off (mark 50%), and 37 of 49 go the right way. This missed our marks. The measurements disagree too: monoclinic ZrO2 has 3.45 J/m² by its heat of solution (Radha et al., 2009), and 1.93 by that of adsorbing water (Drazin and Castro, 2015).", "r²SCAN+rVV10's shifts of the outer atoms, against 18 from diffraction on TiO2, Al2O3, MgO and ZnO: 64% off on average (our mark is 40%), and 12 are too large in size; 16 of 18 have the right sign. This missed our marks.", "The crystals' ionisation energies in HSE06, one-shot or self-consistent, against 9 from photoemission on oxides and GaN: 7% off on average (our mark is 10%), and 3 are too large in size; the changes between them are 71% off (mark 50%), and 24 of 27 go the right way. This missed our marks.", "A search with twice the effort, from another seed, found a lower form, by over 0.02 J/m², in 0 of 40 bare films that keep their phase. The largest gain was 0.00 J/m², or 0% of their mean surface energy.", "The records give the forms so found, but a film with no such start may have missed as much.", "In PBEsol, Quantum ESPRESSO's energies for each area differ from VASP's by 1.1% on average, in 82 of our bare films.", "On average over the 348 of our bare HfO2 films that had both, one-shot HSE06 differs from self-consistent HSE06 by 0.3% in the energy for each area, +0.05 eV (+0.6%) in the ionisation energy and +0.13 eV (+2.5%) in the gap.", "Another code, our DFT code, with its own PAW files, puts the polar, antipolar and tetragonal crystals' r²SCAN+rVV10 energies over the monoclinic's within 2.1 meV per cation of VASP's, and within 3.5%."], "doubts": ["Some of these results are doubtful; see the notes after them."], "thickness_at_the_crystal's_density_nm": 1.47, "r²SCAN+rVV10_phase": "Of the 64 bonds that its middle has as cut, it has broken 0, and it has made 0 new. As vectors they lie 0.04 Å from the crystal's, and have 90% of the differences between their lengths. The coordination there is 7.0. So it keeps its phase. It is only metastable, as another film that was found lies 0.52 eV a cell (26 meV per cation) lower in r²SCAN+rVV10, at the same lattice. Of the 64 bonds that that one's middle has as cut, it has broken 8, and it has made 0 new. As vectors they lie 0.49 Å from the crystal's, and have 121% of the differences between their lengths. The coordination there is 6.6. So it has left its phase, as it was cut. Of the compound's crystals that we calculated, each turned and strained to fit, the nearest to its middle is polar orthorhombic (Pca2₁), with the atoms a root-mean-square 0.07 Å off, and the next is rhombohedral (R3), at 0.25 Å.", "energies": {"about": "The film's energy over that of its crystal, for the area of its two faces, so it's their mean.", "surface_energy_J_per_m2": {"r²SCAN+rVV10": 1.557, "r²SCAN": 1.316, "PBEsol": 1.242, "LDA": 1.477, "one-shot HSE06": 1.203, "spread_as_percent_of_the_main_value": 23}, "the_compound's_usual_phase": "monoclinic (P2₁/c)", "the_film's_energy_over_that_phase's_crystal_meV_per_cation": {"r²SCAN+rVV10": 562.2, "r²SCAN": 514.6, "PBEsol": 481.3, "LDA": 526.8, "one-shot HSE06": 491.0}, "its_own_crystal's_part_of_that_meV_per_cation": {"r²SCAN+rVV10": 127.8, "r²SCAN": 147.5, "PBEsol": 134.8, "LDA": 114.6, "one-shot HSE06": 155.5}}, "r²SCAN+rVV10_stress": {"about": "The film's stress beyond its crystal's, as the mean of its two faces. It's positive where a face would shrink, and x is along the cell's first axis.", "surface_stress_N_per_m": {"xx": 6.13, "yy": 5.3, "xy": -0.01}}, "levels_eV": {"the_top's_vacuum_over_the_bottom's": {"r²SCAN+rVV10": 0.0, "r²SCAN": 0.0, "PBEsol": 0.0, "LDA": 0.0}, "about_the_edges": "Against the vacuum beside each face. The film's own edges are its last filled and first empty levels, wherever in the film they lie. The crystal's edges are those of the bulk, placed by the mean potential at the middle layers' cations, so they leave out surface states and confinement.", "the_film's_own_edges": {"r²SCAN+rVV10": {"top": {"ionisation_energy": 7.16, "electron_affinity": 2.39}, "bottom": {"ionisation_energy": 7.16, "electron_affinity": 2.39}, "gap": 4.77}, "one-shot HSE06": {"top": {"ionisation_energy": 7.91, "electron_affinity": 1.91}, "bottom": {"ionisation_energy": 7.91, "electron_affinity": 1.91}, "gap": 6.0}}, "the_crystal's_edges": {"r²SCAN+rVV10": {"top": {"ionisation_energy": 7.68, "electron_affinity": 2.5}, "bottom": {"ionisation_energy": 7.68, "electron_affinity": 2.5}, "gap": 5.18}, "one-shot HSE06": {"top": {"ionisation_energy": 8.38, "electron_affinity": 2.04}, "bottom": {"ionisation_energy": 8.38, "electron_affinity": 2.04}, "gap": 6.35}}}, "r²SCAN+rVV10_structure": {"about": "Coordinations are Hoppe's effective ones, with their weighted bond lengths. An anion's charge is Bader's, with its hydrogens'. A face's anions are those down to 1.2 Å under its outer layer of cations.", "space_group_within_0.05_A": "P2_1/m", "its_cut_leaves_two_like_faces": true, "the_crystal": {"coordination": 6.8, "bond_A": 2.143, "bader_charge_e": 2.68, "anions": ["8 O on 4 cations at 2.21 Å, -1.34 e"]}, "layers_of_cations_from_the_top": {"coordination": [6.2, 7.1, 7.0, 7.1, 6.2], "bond_A": [2.155, 2.15, 2.151, 2.15, 2.155], "bader_charge_e": [2.66, 2.68, 2.68, 2.68, 2.66]}, "spacings_between_them_A": [2.877, 2.926, 2.926, 2.878], "their_changes_from_the_crystal's_percent": [-1.9, -0.2, -0.2, -1.9], "each_face's_anions_and_any_foreign_ones_inside": {"top": ["4 O on 3 cations at 2.22 Å, -1.34 e", "4 O on 4 cations at 2.19 Å, -1.33 e"], "bottom": ["4 O on 3 cations at 2.22 Å, -1.34 e", "4 O on 4 cations at 2.19 Å, -1.33 e"]}, "cell_A": [[7.131, 0.0, 0.0], [3.565, 6.269, 0.0], [0.0, 0.0, 27.3]], "fractional_positions": {"O": "0.9465 0.6066 0.7443; 0.4467 0.6066 0.7443; 0.4701 0.0601 0.7376; 0.9702 0.0601 0.7376; 0.6107 0.2792 0.6896; 0.1107 0.2794 0.6896; 0.1385 0.7229 0.6812; 0.6387 0.7230 0.6812; 0.2795 0.9409 0.6387; 0.7797 0.9409 0.6386; 0.8075 0.3854 0.6301; 0.3076 0.3855 0.6301; 0.9467 0.6072 0.5849; 0.4467 0.6074 0.5849; 0.4752 0.0495 0.5757; 0.9755 0.0496 0.5757; 0.6141 0.2717 0.5319; 0.1143 0.2718 0.5319; 0.1450 0.7104 0.5218; 0.6451 0.7105 0.5218; 0.2825 0.9353 0.4783; 0.7825 0.9355 0.4782; 0.8129 0.3741 0.4682; 0.3131 0.3742 0.4681; 0.9517 0.5964 0.4244; 0.4519 0.5964 0.4243; 0.4809 0.0385 0.4152; 0.9810 0.0385 0.4151; 0.6200 0.2604 0.3700; 0.1199 0.2606 0.3699; 0.1476 0.7048 0.3614; 0.6475 0.7049 0.3614; 0.7884 0.9230 0.3188; 0.2882 0.9231 0.3188; 0.8169 0.3664 0.3105; 0.3170 0.3664 0.3104; 0.9572 0.5856 0.2624; 0.4572 0.5859 0.2624; 0.9800 0.0391 0.2557; 0.4803 0.0390 0.2557", "Hf": "0.2955 0.9093 0.7144; 0.7956 0.9092 0.7144; 0.7889 0.4232 0.7108; 0.2889 0.4231 0.7108; 0.6293 0.2421 0.6083; 0.1293 0.2421 0.6083; 0.1262 0.7482 0.6061; 0.6262 0.7482 0.6061; 0.4651 0.5703 0.5005; 0.9651 0.5703 0.5005; 0.4624 0.0757 0.4996; 0.9624 0.0757 0.4996; 0.8013 0.8978 0.3940; 0.3013 0.8977 0.3940; 0.7982 0.4038 0.3917; 0.2983 0.4038 0.3917; 0.1387 0.2229 0.2893; 0.6390 0.2226 0.2892; 0.1318 0.7367 0.2857; 0.6317 0.7367 0.2856"}}, "notes_on_the_results": {"doubts": ["No barrier towards the lower film was calculated, so this one may only rest on a shoulder on the way there."]}, "run_times": ["a crystal's r²SCAN+rVV10 relaxation in VASP, with steps from PET-MAD, 6 runs (12 atoms): 264 to 519 s each on 8 vCPUs (AMD EPYC).", "a search of the faces with the learned potential PET-MAD, 2 runs (60 atoms): 212 to 386 s each on 16 vCPUs (AMD EPYC).", "a film's r²SCAN+rVV10 relaxation in VASP, with steps from PET-MAD, 3 runs (60 atoms): 738 to 1,629 s each on 16 vCPUs (AMD EPYC, Intel Xeon).", "relaxations with the learned potential PET-MAD (60 atoms): 65 s on 8 vCPUs (AMD EPYC).", "a film's single points in VASP, in r²SCAN+rVV10, r²SCAN, PBEsol and the LDA, with Bader's charges by critic2 (60 atoms): 1,176 s on 16 vCPUs (AMD EPYC).", "a film's one-shot HSE06 single point in VASP, after one in r²SCAN+rVV10 (60 atoms): 1,180 s on 16 vCPUs (AMD EPYC).", "a crystal's single points in VASP, in r²SCAN+rVV10, r²SCAN, PBEsol and the LDA, with Bader's charges by critic2, 2 runs (12 atoms): 244 to 288 s each on 8 vCPUs (AMD EPYC).", "a crystal's one-shot HSE06 single point in VASP, after one in r²SCAN+rVV10, 3 runs (12 atoms): 135 to 234 s each on 8 vCPUs (AMD EPYC).", "a crystal's r²SCAN+rVV10 relaxation in VASP, with steps from PET-MAD, 3 runs (12 to 24 atoms): 415 to 482 s each on 16 vCPUs (AMD EPYC).", "a crystal's single points in VASP, in r²SCAN+rVV10, r²SCAN, PBEsol and the LDA, with Bader's charges by critic2 (12 atoms): 176 s on 16 vCPUs (AMD EPYC)."]}